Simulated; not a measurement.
{"formula": "Ba6P3O", "space_group": "Cmc2_1", "property": "relaxed structure and formation energy", "method": {"name": "r²SCAN+rVV10", "program": "dft", "known_error": "On compounds with a large volume per atom in our tests, it missed measured formation enthalpies by 0.06 eV per atom and volumes by 1.7% on average. Its competing phases and elements may have used any of our builds. Put on one zero, their energies agreed within 0.13 meV per atom in nine of ten, but about one magnetic run in fifty ended in another state."}, "notes": ["A learned potential took the relaxation's first steps, and DFT finished it. No distortion of lower symmetry was looked for, except any that an order of spins or orbitals brings, so the crystal may be unstable against one.", "The hull is built from a list of measured and predicted phases of these elements, in the same method. Most of those were relaxed by a learned potential and then loosely by DFT, which in a few left the potential's cell as it was.", "The states at the Fermi level are averaged over about 0.1 eV.", "A label such as Ba1 counts that element's sites, in the structure's order.", "The formation energy is relative to bcc Ba, black P (measured enthalpies usually start from red P or else from white P, which lies higher) and O₂ molecules.", "Our list of phases has no other structure of this formula, so none was compared.", "r²SCAN+rVV10 can give a metal moments that are too large, or that the real one lacks, and can choose the wrong order."], "caution": "Some of these results are doubtful; see the notes after them.", "structure": {"cell": {"a": 12.426, "b": 15.492, "c": 7.507}, "sites": [["Ba", "4a", 0, 0.0365, 0], ["Ba", "4a", 0, 0.212, 0.4844], ["Ba", "8b", 0.1515, 0.2607, 0.9964], ["Ba", "8b", 0.1534, 0.4837, 0.4661], ["P", "4a", 0, 0.3796, 0.7447], ["P", "8b", 0.1817, 0.1051, 0.6967], ["O", "4a", 0, 0.1787, 0.1475]], "relaxed_in": "r²SCAN+rVV10", "before_relaxation": {"source": "a calculated one from the Alexandria database", "space_group": "Cmc2_1", "cell": {"a": 12.589, "b": 15.76, "c": 7.59}, "sites": [["Ba", "4a", 0, 0.0436, 0], ["Ba", "4a", 0, 0.213, 0.4824], ["Ba", "8b", 0.1536, 0.2646, 0.9832], ["Ba", "8b", 0.1592, 0.4823, 0.4644], ["P", "4a", 0, 0.3841, 0.7427], ["P", "8b", 0.1808, 0.1056, 0.6942], ["O", "4a", 0, 0.1885, 0.1415]]}}, "values": {"formation_energy_eV_per_atom": -1.465, "energy_above_hull_meV_per_atom": 58, "cohesive_energy_eV_per_atom": 4.15, "band_gap_eV": 0.0, "states_at_fermi_level_per_eV_per_atom": 0.24, "unenhanced_sommerfeld_coefficient_mJ_per_K2_per_mol_of_atoms": 0.57, "density_g_per_cm3": 4.29, "volume_Å3_per_atom": 36.13, "magnetic_order": "ferromagnetic", "kind_of_order_is_decided_in_this_method": false, "net_moment_μB_per_formula_unit": 0.9, "dimensions_of_bonding": 3, "is_polar": true, "nearest_neighbours_Å": {"Ba–O": 2.46, "Ba–P": 3.19}, "neighbours": {"Ba1": "1 O at 2.46 Å and 4 P (2 at 3.38 and 2 at 3.48 Å) [distorted BaOP₄ square pyramid]", "Ba2 and Ba3": "1 O at 2.54 to 2.58 Å and 3 P at 3.22 to 3.32 Å [BaOP₃, with angles of 89 to 138°]", "Ba4": "4 P at 3.19 to 3.30 Å [BaP₄ tetrahedron, angles 100 to 125°]", "P1": "7 Ba at 3.24 to 3.30 Å", "P2": "7 Ba at 3.19 to 3.48 Å", "O": "4 Ba (1 at 2.46, 2 at 2.54 and 1 at 2.58 Å)"}, "shortest_distances_of_other_pairs_Å": {"Ba–Ba": 3.76}, "lowest_mixture_of_other_formulas": [{"formula": "Ba4P2O", "space_group": "Cmce", "share_of_atoms": 0.7, "formation_energy_eV_per_atom": -1.722, "structure_is_from": "the Materials Project"}, {"formula": "Ba5P3", "space_group": "P6_3/mcm", "share_of_atoms": 0.267, "formation_energy_eV_per_atom": -1.191, "structure_is_by_analogy": true}, {"formula": "Ba", "share_of_atoms": 0.033}], "energy_above_that_mixture_meV_per_atom": 58}, "notes_on_the_results": {"notes": ["Through its 4 P and 1 O, Ba1 shares edges with 8 Ba, and corners with 11 Ba (Ba–O/P–Ba 114 to 158°). Through their 3 P and 1 O, Ba2 and Ba3 each share edges with 4 Ba, and corners with 13 Ba (Ba–O/P–Ba 84 to 175°). Through its 4 P, Ba4 shares edges with 5 Ba, and corners with 14 Ba (Ba–P–Ba 87 to 175°).", "The magnetic order is undecided, since a rougher run with opposed spins, which are slight within the atomic spheres, ended near or below parallel spins and wasn't followed up.", "It has no gap, as the valence and conduction bands overlap, by at least 0.32 eV."]}, "run_times": {"relaxation_and_ground_state": ["The learned potential PET-MAD, first guess at the structure, which DFT may not use (20 atoms): 11 s on 4 vCPUs (AMD EPYC).", "r²SCAN+rVV10 single point, 4 runs (20 atoms): from 16 s (72 k-points, light settings) to 31 s (72 k-points, spin-polarised, light settings) on 16 vCPUs (AMD EPYC), summing to 1.7 min.", "r²SCAN+rVV10 relaxation, 4 runs (20 atoms): from 28 s (120 k-points, 2 steps) to 2.5 min (54 k-points, spin-polarised, 9 steps) on 16 vCPUs (AMD EPYC), summing to 5.5 min.", "r²SCAN+rVV10 single point, 6 runs (spin-polarised, light settings): from 22 s (20 atoms, 64 k-points) to 44 s (20 atoms, 72 k-points) on 16 vCPUs (AMD EPYC), summing to 3.4 min.", "r²SCAN+rVV10 single point with band energies, 4 runs (20 atoms, 120 k-points, spin-polarised): from 46 s (bands at 7 k-points) to 98 s (bands at 70 k-points) on 16 vCPUs (AMD EPYC), summing to 4.6 min.", "Together these used 4.1 vCPU-hours."]}}